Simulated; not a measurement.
{"material": "amorphous Si₀.₆Hf₀.₄O₁.₄₅N₀.₃₆ on monolayer WS₂", "family": "amorphous insulators on monolayer channels", "design": {"channel": "WS2", "host": "Si", "guest": "Hf", "share": 0.4, "nitrogen": 0.2}, "what": "one periodic stack of amorphous Si₀.₆Hf₀.₄O₁.₄₅N₀.₃₆ and monolayer WS₂, with two interfaces", "formula": "Hf17W12H8N16O66S24Si26", "method": "A stack is periodic, with one perfect trigonal prismatic sheet of 12 formula units between the two faces of a film of the insulator. The film was melted and quenched alone by the learned potential PET-MAD, with every mass set to 25 u, and four hydrogens on each face, which extra anions balance (two H₂O in an oxide). Restraints kept it within 21 Å, the anions apart, and each hydrogen on an anion near its face. That potential, with D3's dispersion, laid the sheet on the film and set the stack's height. Then r²SCAN+rVV10 relaxed its atoms for up to about eight steps at Γ, and r²SCAN at one other k-point lined up the sheet and the film's middle by the potentials at their atoms. The insulator's edges are medians over 6 cells of the glass alone, which PET-MAD quenched and r²SCAN relaxed. They are from PBE0 with 1/ε∞ of exact exchange, in one snapshot of PET-MAD's zero-point and 300 K vibrations. The sheet is cut from the 2H crystal, as r²SCAN+rVV10 relaxes that. Its edges are the free sheet's in HSE06, each moved as spin–orbit coupling moves r²SCAN's. The code is our DFT code, but for the crystal, the spin–orbit shifts and the glass's ε∞, which are VASP's.", "check_against_measurements": {"summary": "This method failed its check, against 20 barriers for holes by photoemission on MoS₂ and WS₂ of one or more layers. A change of insulator was 1.31 eV off (root mean square), where 0.5 was allowed and predicting no change gives 1.28. The values were 1.0 eV off, and the worst, one each of TiO₂ and ZnO, 2.5 eV. Three changes of channel on silica were 0.95 eV off, against 0.57. Six conduction edges by internal photoemission were from 0.4 eV too low to 1.4 eV too high. These figures are from before hydrogen was tethered to the anions in the melt. The channel's gap, which the barrier for electrons subtracts, is unchecked, as are the density, the permittivity and the bonds.", "properties": {}}, "caveats": ["The barriers rest on the dipoles of the film's faces, which the potential and the assumed amount of hydrogen set, and the standard errors leave that out. The potential feels no long-range field, and nothing keeps a film unpolarised. So a stack's barriers are for the film's middle, between faces whose own can differ by 2 eV. An insulator that is grown on a sheet may meet it quite differently, and its screening of the sheet's gap isn't included.", "A stack has a gap if r²SCAN gives it over 0.3 eV at its one k-point. The others are averaged in, and the mean is unsound if they are the majority.", "By our own rule, a cell is partly crystallised if its cations' strongest Bragg peak is over half a perfect crystal's. Glassy ones have 0.15 to 0.4 of it, and some lie between.", "The hybrid's gaps of these glasses can miss those of real films by about 2 eV either way. Silica's is 9.9 eV against a measured 8.9 (Afanas'ev and Stesmans, 2000).", "The quick quench leaves defects in some films, such as molecules of water, or silicon with under four anions."], "against_photoemission": "This very pair wasn't compared. In the check's SiO₂ on monolayer WS₂, the barrier for holes is 0.97 eV above one group's measured value. In the check's SiO₂ on multilayer WS₂, the insulator's conduction edge over the channel's valence edge is 0.59 eV above one group's measured value, and the barrier for holes is 0.85 eV above one group's measured value. Nitrogen moves the valence edge, and this design may miss by another amount.", "this_stack": {"electron_barrier_ev": 2.451, "hole_barrier_ev": 1.764, "r2scan_gap_at_one_k_point_ev": 2.35}, "mean_of_all_stacks": {"electron_barrier_ev": 1.906, "hole_barrier_ev": 2.307, "percent_with_a_gap": 93.75}, "partly_crystallised": false, "strongest_bragg_peak_of_the_cations": 0.206, "closest_pair_across_without_hydrogen": {"atoms": "S–O", "angstrom": 3.01}, "hydrogens_on_no_anion": 0, "oxygens_with_two_or_more_hydrogens": 0, "silicons_with_under_four_anions": 0, "quench_ps": 14.4, "structure_from_learned_potential": {"lattice_angstrom": [[10.97, 0.0, 0.0], [-5.485, 9.5, 0.0], [0.0, 0.0, 26.975]], "sites_fractional": [["W", 0.16, 0.6536, 0.0547], ["S", 0.8288, 0.3225, 0.9967], ["S", 0.8278, 0.3217, 0.1124], ["W", 0.328, 0.9888, 0.0545], ["S", 0.9946, 0.6551, 0.9967], ["S", 0.9951, 0.6561, 0.1126], ["W", 0.1612, 0.155, 0.0545], ["S", 0.8286, 0.8227, 0.9971], ["S", 0.8277, 0.822, 0.1115], ["W", 0.3279, 0.4885, 0.0545], ["S", 0.9952, 0.1558, 0.9965], ["S", 0.995, 0.1554, 0.1126], ["W", 0.4953, 0.8215, 0.0543], ["S", 0.1609, 0.4882, 0.9967], ["S", 0.1616, 0.4887, 0.1126], ["W", 0.4944, 0.3213, 0.0544], ["S", 0.1616, 0.9884, 0.9965], ["S", 0.1618, 0.9884, 0.1124], ["W", 0.6603, 0.6546, 0.0543], ["S", 0.3281, 0.3217, 0.9966], ["S", 0.3281, 0.3219, 0.1123], ["W", 0.8285, 0.9901, 0.0544], ["S", 0.4944, 0.655, 0.9962], ["S", 0.4948, 0.6555, 0.1122], ["W", 0.6618, 0.1552, 0.0542], ["S", 0.3259, 0.8205, 0.9976], ["S", 0.3284, 0.8214, 0.1115], ["W", 0.8284, 0.4887, 0.0547], ["S", 0.4948, 0.1544, 0.9963], ["S", 0.4949, 0.1547, 0.1121], ["W", 0.9957, 0.822, 0.0545], ["S", 0.6614, 0.488, 0.9969], ["S", 0.6611, 0.489, 0.1123], ["W", 0.995, 0.3218, 0.0547], ["S", 0.6618, 0.9888, 0.9964], ["S", 0.6612, 0.9889, 0.1122], ["Hf", 0.9808, 0.8446, 0.2856], ["O", 0.9568, 0.1508, 0.7218], ["Si", 0.9401, 0.3456, 0.5767], ["Si", 0.5599, 0.1321, 0.7867], ["Hf", 0.716, 0.5864, 0.8361], ["N", 0.4595, 0.1093, 0.7383], ["O", 0.5401, 0.6588, 0.7279], ["O", 0.8511, 0.0744, 0.4293], ["O", 0.6375, 0.5095, 0.4345], ["O", 0.1793, 0.9005, 0.6549], ["N", 0.1019, 0.7442, 0.2889], ["O", 0.5047, 0.5858, 0.6216], ["Si", 0.932, 0.8733, 0.792], ["O", 0.5583, 0.9181, 0.3512], ["O", 0.6302, 0.8914, 0.6101], ["O", 0.5426, 0.1431, 0.6396], ["N", 0.6938, 0.0715, 0.7063], ["Si", 0.5496, 0.5851, 0.4169], ["Si", 0.1826, 0.0437, 0.6334], ["O", 0.7441, 0.7813, 0.6626], ["O", 0.1036, 0.6217, 0.4574], ["Hf", 0.6098, 0.0365, 0.5684], ["N", 0.4642, 0.8966, 0.8886], ["O", 0.2133, 0.6707, 0.6529], ["O", 0.2979, 0.103, 0.5899], ["O", 0.3022, 0.5966, 0.4993], ["Si", 0.9572, 0.5975, 0.3152], ["O", 0.1696, 0.1686, 0.4164], ["O", 0.5909, 0.0013, 0.807], ["Si", 0.5672, 0.5217, 0.5788], ["Hf", 0.8656, 0.2707, 0.4606], ["Hf", 0.2577, 0.0897, 0.7447], ["Si", 0.5375, 0.0593, 0.6916], ["O", 0.6897, 0.6919, 0.5652], ["N", 0.5739, 0.7347, 0.4479], ["Si", 0.4547, 0.5999, 0.7802], ["O", 0.891, 0.4327, 0.2978], ["O", 0.0255, 0.5338, 0.8431], ["O", 0.7453, 0.1067, 0.5074], ["O", 0.3477, 0.7207, 0.2808], ["O", 0.7087, 0.5484, 0.703], ["O", 0.5764, 0.5458, 0.2628], ["O", 0.5303, 0.5216, 0.8067], ["O", 0.0419, 0.027, 0.609], ["Hf", 0.8012, 0.0874, 0.7743], ["O", 0.1886, 0.8526, 0.4006], ["Si", 0.3262, 0.0061, 0.5514], ["N", 0.4927, 0.1141, 0.3883], ["O", 0.0675, 0.4038, 0.7004], ["Si", 0.1338, 0.5068, 0.4831], ["N", 0.9913, 0.4088, 0.5209], ["Si", 0.0698, 0.5425, 0.6749], ["O", 0.6928, 0.6865, 0.8913], ["O", 0.3831, 0.4697, 0.4256], ["O", 0.0815, 0.9132, 0.7648], ["Hf", 0.1217, 0.3189, 0.7617], ["O", 0.2809, 0.622, 0.8874], ["N", 0.7707, 0.3551, 0.6838], ["O", 0.8953, 0.9863, 0.5311], ["O", 0.2274, 0.147, 0.6805], ["O", 0.3948, 0.851, 0.4559], ["Hf", 0.0016, 0.1205, 0.378], ["Hf", 0.741, 0.9261, 0.4836], ["O", 0.8029, 0.3079, 0.3895], ["O", 0.2703, 0.6607, 0.3812], ["O", 0.1498, 0.2151, 0.5282], ["O", 0.9473, 0.9007, 0.2224], ["Hf", 0.342, 0.994, 0.4416], ["Hf", 0.6174, 0.3252, 0.4035], ["O", 0.7292, 0.4418, 0.8821], ["Si", 0.6927, 0.6849, 0.7115], ["O", 0.6747, 0.1674, 0.3106], ["Si", 0.5269, 0.0457, 0.3376], ["O", 0.2226, 0.9556, 0.5053], ["Si", 0.3627, 0.754, 0.8489], ["O", 0.3875, 0.9719, 0.3008], ["O", 0.2761, 0.8648, 0.2149], ["O", 0.7204, 0.334, 0.4734], ["O", 0.3356, 0.8821, 0.5854], ["O", 0.9603, 0.2737, 0.8067], ["O", 0.8957, 0.9901, 0.8088], ["O", 0.502, 0.1442, 0.841], ["O", 0.9999, 0.5934, 0.3726], ["O", 0.2271, 0.2213, 0.7801], ["O", 0.7281, 0.2396, 0.7811], ["Hf", 0.2776, 0.3047, 0.4678], ["O", 0.9784, 0.2189, 0.5957], ["Hf", 0.0455, 0.6729, 0.7944], ["O", 0.4175, 0.8993, 0.6788], ["Si", 0.6419, 0.7518, 0.6145], ["Si", 0.6509, 0.5585, 0.317], ["Si", 0.0211, 0.112, 0.563], ["O", 0.4241, 0.2389, 0.4608], ["O", 0.2896, 0.5028, 0.7689], ["N", 0.9604, 0.2417, 0.3299], ["Hf", 0.8412, 0.3665, 0.8393], ["N", 0.9984, 0.6033, 0.7175], ["Si", 0.8316, 0.2862, 0.3298], ["N", 0.6293, 0.408, 0.5929], ["Si", 0.4422, 0.7457, 0.4797], ["Hf", 0.5688, 0.3119, 0.5192], ["N", 0.4923, 0.1037, 0.5311], ["Si", 0.6767, 0.313, 0.6293], ["Si", 0.2774, 0.8207, 0.273], ["O", 0.5531, 0.8554, 0.5224], ["O", 0.47, 0.7269, 0.8149], ["O", 0.252, 0.7746, 0.8144], ["O", 0.7943, 0.7635, 0.7594], ["Si", 0.2834, 0.8355, 0.643], ["N", 0.8105, 0.5005, 0.7879], ["Si", 0.5773, 0.0552, 0.8663], ["O", 0.4695, 0.433, 0.531], ["O", 0.7315, 0.1741, 0.8829], ["N", 0.572, 0.6279, 0.3539], ["N", 0.7662, 0.2446, 0.5947], ["Hf", 0.4419, 0.7177, 0.3426], ["O", 0.6168, 0.4058, 0.3391], ["O", 0.0919, 0.3689, 0.4463], ["N", 0.8325, 0.6505, 0.3085], ["Si", 0.1464, 0.6884, 0.4018], ["O", 0.9337, 0.7611, 0.8322], ["O", 0.9875, 0.9715, 0.3374], ["O", 0.9988, 0.4599, 0.6218], ["Hf", 0.8689, 0.2282, 0.6709], ["Si", 0.8153, 0.4938, 0.7236], ["H", 0.6169, 0.524, 0.235], ["H", 0.917, 0.8914, 0.1886], ["H", 0.3663, 0.9329, 0.2018], ["H", 0.0246, 0.2854, 0.3002], ["H", 0.7428, 0.7588, 0.9155], ["H", 0.7031, 0.431, 0.9169], ["H", 0.3442, 0.6062, 0.9076], ["H", 0.4286, 0.8798, 0.9239]]}, "structure_after_r2scan": {"lattice_angstrom": [[10.97, 0.0, 0.0], [-5.485, 9.5, 0.0], [0.0, 0.0, 26.975]], "sites_fractional": [["W", 0.1502, 0.6141, 0.0559], ["S", 0.8183, 0.2827, 0.9978], ["S", 0.8179, 0.2819, 0.1142], ["W", 0.3175, 0.9483, 0.056], ["S", 0.9843, 0.615, 0.9975], ["S", 0.9848, 0.6154, 0.1144], ["W", 0.1509, 0.1147, 0.0558], ["S", 0.8191, 0.7826, 0.9979], ["S", 0.8164, 0.7805, 0.1133], ["W", 0.3175, 0.4485, 0.0556], ["S", 0.9847, 0.1154, 0.9975], ["S", 0.9847, 0.1152, 0.1141], ["W", 0.4847, 0.7816, 0.0554], ["S", 0.1505, 0.448, 0.9975], ["S", 0.1512, 0.4482, 0.1141], ["W", 0.4839, 0.2813, 0.0558], ["S", 0.1513, 0.9483, 0.9976], ["S", 0.1513, 0.9485, 0.1143], ["W", 0.6502, 0.615, 0.0552], ["S", 0.3174, 0.2814, 0.9976], ["S", 0.3175, 0.2818, 0.1139], ["W", 0.8181, 0.9491, 0.0558], ["S", 0.4836, 0.6148, 0.997], ["S", 0.4844, 0.6152, 0.1137], ["W", 0.6515, 0.1155, 0.0558], ["S", 0.3162, 0.781, 0.9982], ["S", 0.3181, 0.7805, 0.1135], ["W", 0.8183, 0.4489, 0.0561], ["S", 0.4844, 0.1149, 0.9977], ["S", 0.4845, 0.115, 0.1141], ["W", 0.9853, 0.7819, 0.056], ["S", 0.6509, 0.4477, 0.9979], ["S", 0.6506, 0.4489, 0.1138], ["W", 0.9845, 0.2818, 0.0559], ["S", 0.6522, 0.9494, 0.9975], ["S", 0.6508, 0.9483, 0.1139], ["Hf", 0.9842, 0.8503, 0.2804], ["O", 0.9562, 0.1598, 0.7221], ["Si", 0.945, 0.353, 0.5759], ["Si", 0.5567, 0.1409, 0.7864], ["Hf", 0.717, 0.5973, 0.8339], ["N", 0.4571, 0.1168, 0.7373], ["O", 0.5372, 0.6603, 0.7288], ["O", 0.847, 0.0813, 0.428], ["O", 0.6344, 0.5121, 0.4378], ["O", 0.1892, 0.9181, 0.6553], ["N", 0.1064, 0.7508, 0.2863], ["O", 0.5277, 0.6125, 0.6239], ["Si", 0.9308, 0.8783, 0.7931], ["O", 0.5622, 0.9277, 0.3523], ["O", 0.6592, 0.919, 0.6095], ["O", 0.5483, 0.1546, 0.6389], ["N", 0.6969, 0.0839, 0.7062], ["Si", 0.5525, 0.5942, 0.4188], ["Si", 0.1871, 0.0581, 0.6324], ["O", 0.7557, 0.8057, 0.6698], ["O", 0.101, 0.6283, 0.457], ["Hf", 0.6089, 0.048, 0.569], ["N", 0.4636, 0.9056, 0.8888], ["O", 0.2159, 0.6834, 0.6505], ["O", 0.3076, 0.1234, 0.5909], ["O", 0.3015, 0.6074, 0.5002], ["Si", 0.9617, 0.608, 0.314], ["O", 0.1617, 0.1757, 0.4065], ["O", 0.5879, 0.0097, 0.8065], ["Si", 0.5912, 0.5476, 0.5813], ["Hf", 0.8628, 0.2781, 0.4603], ["Hf", 0.2525, 0.0946, 0.7426], ["Si", 0.5403, 0.0705, 0.6914], ["O", 0.7226, 0.7169, 0.5713], ["N", 0.5736, 0.7425, 0.4499], ["Si", 0.4525, 0.6052, 0.7813], ["O", 0.8946, 0.4425, 0.2972], ["O", 0.0277, 0.5423, 0.8428], ["O", 0.7431, 0.1155, 0.507], ["O", 0.356, 0.7307, 0.2825], ["O", 0.7156, 0.5613, 0.7019], ["O", 0.5767, 0.561, 0.2642], ["O", 0.5258, 0.5253, 0.8084], ["O", 0.0464, 0.0332, 0.6054], ["Hf", 0.7997, 0.0966, 0.7746], ["O", 0.1914, 0.8652, 0.403], ["Si", 0.335, 0.0278, 0.5515], ["N", 0.4955, 0.1238, 0.3893], ["O", 0.0726, 0.4137, 0.6995], ["Si", 0.1348, 0.5161, 0.4829], ["N", 0.9913, 0.415, 0.5197], ["Si", 0.0746, 0.5525, 0.6737], ["O", 0.6992, 0.7094, 0.8867], ["O", 0.384, 0.4803, 0.4235], ["O", 0.0742, 0.9185, 0.7618], ["Hf", 0.1201, 0.326, 0.7614], ["O", 0.2832, 0.6298, 0.8869], ["N", 0.778, 0.3672, 0.6829], ["O", 0.902, 0.9989, 0.5273], ["O", 0.2232, 0.1598, 0.6797], ["O", 0.3987, 0.8622, 0.4569], ["Hf", 0.9848, 0.1146, 0.3732], ["Hf", 0.7407, 0.9369, 0.4836], ["O", 0.8062, 0.3176, 0.3884], ["O", 0.271, 0.6732, 0.3815], ["O", 0.1563, 0.2234, 0.5246], ["O", 0.9474, 0.9044, 0.2165], ["Hf", 0.3464, 0.0061, 0.4437], ["Hf", 0.6209, 0.3349, 0.4024], ["O", 0.7317, 0.4546, 0.8808], ["Si", 0.6928, 0.692, 0.714], ["O", 0.6734, 0.1771, 0.3103], ["Si", 0.5284, 0.0539, 0.3385], ["O", 0.2256, 0.9685, 0.5071], ["Si", 0.3648, 0.7635, 0.8488], ["O", 0.3896, 0.9799, 0.3018], ["O", 0.2916, 0.8777, 0.2151], ["O", 0.7216, 0.3426, 0.4725], ["O", 0.3483, 0.9041, 0.5855], ["O", 0.9594, 0.2821, 0.8064], ["O", 0.892, 0.9952, 0.8078], ["O", 0.4989, 0.1518, 0.8411], ["O", 0.0009, 0.6084, 0.3719], ["O", 0.2231, 0.2245, 0.7791], ["O", 0.7252, 0.2493, 0.7812], ["Hf", 0.2607, 0.3068, 0.4593], ["O", 0.9865, 0.2282, 0.5935], ["Hf", 0.049, 0.682, 0.7945], ["O", 0.4245, 0.9091, 0.6778], ["Si", 0.6667, 0.7776, 0.6178], ["Si", 0.6569, 0.5733, 0.3174], ["Si", 0.0275, 0.1219, 0.5601], ["O", 0.4153, 0.2483, 0.4599], ["O", 0.2868, 0.5101, 0.7711], ["N", 0.9564, 0.2454, 0.3267], ["Hf", 0.842, 0.3766, 0.8387], ["N", 0.0045, 0.6132, 0.7169], ["Si", 0.8319, 0.2952, 0.3286], ["N", 0.6402, 0.422, 0.592], ["Si", 0.4434, 0.7554, 0.4816], ["Hf", 0.5692, 0.3366, 0.5158], ["N", 0.4992, 0.1257, 0.5297], ["Si", 0.6845, 0.3248, 0.6283], ["Si", 0.2838, 0.8287, 0.2732], ["O", 0.5529, 0.8639, 0.5247], ["O", 0.4726, 0.7363, 0.815], ["O", 0.2553, 0.7858, 0.8142], ["O", 0.7844, 0.7569, 0.7658], ["Si", 0.2898, 0.8493, 0.6423], ["N", 0.8159, 0.5124, 0.7871], ["Si", 0.5758, 0.0641, 0.8659], ["O", 0.495, 0.4723, 0.5326], ["O", 0.7303, 0.183, 0.8823], ["N", 0.5834, 0.6427, 0.3564], ["N", 0.7728, 0.253, 0.5951], ["Hf", 0.4457, 0.7263, 0.3452], ["O", 0.6241, 0.4205, 0.3391], ["O", 0.0982, 0.3792, 0.446], ["N", 0.8372, 0.6608, 0.3048], ["Si", 0.1469, 0.7003, 0.4023], ["O", 0.9418, 0.7722, 0.8337], ["O", 0.9749, 0.9684, 0.3321], ["O", 0.0053, 0.4682, 0.6207], ["Hf", 0.8728, 0.2371, 0.67], ["Si", 0.8218, 0.5056, 0.7227], ["H", 0.6194, 0.5458, 0.2356], ["H", 0.877, 0.913, 0.1983], ["H", 0.3831, 0.9529, 0.2056], ["H", 0.0247, 0.2935, 0.2983], ["H", 0.7622, 0.7831, 0.9085], ["H", 0.7002, 0.4388, 0.915], ["H", 0.3461, 0.6017, 0.901], ["H", 0.4312, 0.8866, 0.9244]]}, "definitions": "The barrier for holes is the channel's valence edge less the insulator's, and that for electrons is the insulator's conduction edge less the channel's. By our own rule, the glass's valence edge passes over one filled level for every 20 anions, which in oxides usually puts it 0.2 to 0.7 eV under the highest, and with nitrogen can put it further. Its conduction edge passes over up to as many empty levels that are spread over fewer than ten atoms.", "run_times": ["r²SCAN and HSE06 on the channel in our DFT code, 2 runs (3 to 12 atoms): 22 to 28 s each on 16 vCPUs (AMD EPYC, Intel Xeon).", "melt, quench and vibrations of the glass with PET-MAD, 6 runs (113 atoms): 1,573 to 2,464 s each on 4 vCPUs (AMD EPYC, Intel Xeon).", "r²SCAN relaxation of the glass in our DFT code, 6 runs (113 atoms): 252 to 396 s each on 16 vCPUs (AMD EPYC).", "levels of the glass in our DFT code, once with HSE06 and twice with dielectric-dependent PBE0, 6 runs (113 atoms): 564 to 727 s each on 16 vCPUs (AMD EPYC, Intel Xeon).", "melt and quench of the film with PET-MAD, 16 runs (133 atoms): 2,089 to 2,672 s each on 4 vCPUs (AMD EPYC).", "relaxation of the sheet on the film with PET-MAD and D3, 16 runs (169 atoms): 329 to 897 s each on 4 vCPUs (AMD EPYC).", "r²SCAN+rVV10 relaxation of the stack in our DFT code, 16 runs (169 atoms): 70 to 171 s each on 16 vCPUs (AMD EPYC, Intel Xeon)."]}